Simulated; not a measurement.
{"formula": "K4U3TiS8", "space_group": "R-3m", "property": "electric field gradients and quadrupole couplings", "method": {"name": "r²SCAN+rVV10", "program": "dft", "known_error": "In our tests on 74 crystals, none a known magnet or with a U, 83 quadrupole couplings lay typically 10% from the measured ones, but small ones can be far off, and in four salts with nearly degenerate d orbitals Fe's Mössbauer splittings were mostly 1.6 to 3 times too large."}, "notes": ["The gradients are for atoms at rest. Vzz is the tensor's principal value of largest size. A coupling is the size of eQVzz/h, for the isotope's tabulated quadrupole moment Q (Stone, IAEA, INDC(NDS)-0833, 2021). A site's number counts its element's sites in the structure's order.", "Spin–orbit coupling is left out, which can move the gradients at and beside U. In our tests it moved some heavy elements' by next to nothing, and Bi's in Bi₂Se₃ by over half.", "The gradients are those of the magnetic state, whose order, uneven filling of the orbitals or slight distortion can give a site a gradient or an asymmetry that the structure's symmetry forbids. Where it makes a site's atoms differ, the largest is given. An NQR line leaves out the hyperfine field of that order, which would split it.", "The remaining notes are on the crystal's structure and ground state.", "A partly filled 5f shell has several states in r²SCAN, and a calculation can end in one that is up to 0.1 eV per atom above the lowest, with another gap and another ranking of the magnetic orders.", "The ground state's moments on uranium are the spins alone, without the orbital moments that spin–orbit coupling brings. The real moments on uranium, and their order, may be quite different, or they may vanish.", "r²SCAN puts the filled 5f levels of uranium too high and the empty ones too low, which can close a gap.", "Without a U, r²SCAN+rVV10 can turn an insulating sulfide or selenide with moments into a metal, as r²SCAN did GaV₄S₈ in our tests, though most such metals had no gap in HSE06 either.", "r²SCAN+rVV10 can give a metal moments that are too large, or that the real one lacks, and can choose the wrong order."], "caution": "The crystal's structure or ground state is in some doubt; see the notes after the results.", "values": {"sites": {"K1": {"Vzz_1e21_V_per_m2": -1.67, "asymmetry": 0.0, "isotope": "39K", "quadrupole_coupling_size_MHz": 2.43, "highest_NQR_line_MHz": 1.22}, "K2": {"Vzz_1e21_V_per_m2": -2.09, "asymmetry": 0.13, "isotope": "39K", "quadrupole_coupling_size_MHz": 3.05, "highest_NQR_line_MHz": 1.53}, "U": {"Vzz_1e21_V_per_m2": null}, "Ti": {"Vzz_1e21_V_per_m2": 2.53, "asymmetry": 0.0, "Vzz_axis": "along c", "isotope": "49Ti", "quadrupole_coupling_size_MHz": 15.1, "highest_NQR_line_MHz": 3.24}, "S1": {"Vzz_1e21_V_per_m2": 0.46, "asymmetry": 0.0, "isotope": "33S", "quadrupole_coupling_size_MHz": 0.767, "highest_NQR_line_MHz": 0.383}, "S2": {"Vzz_1e21_V_per_m2": 2.76, "asymmetry": 0.13, "isotope": "33S", "quadrupole_coupling_size_MHz": 4.63, "highest_NQR_line_MHz": 2.32}}}, "structure": {"cell": {"a": 8.011, "c": 21.816}, "sites": [["K", "3a", 0, 0, 0], ["K", "9e", 0.5, 0, 0], ["U", "9d", 0.5, 0, 0.5], ["Ti", "3b", 0, 0, 0.5], ["S", "6c", 0, 0, 0.2369], ["S", "18h", 0.1605, 0.8395, 0.567]], "relaxed_in": "r²SCAN+rVV10", "starting_structure": "a calculated one from the Alexandria database"}, "ground_state": {"method": "r²SCAN+rVV10", "program": "dft", "energy_above_hull_meV_per_atom": 25, "magnetic_order": "antiferromagnetic", "kind_of_order_is_decided_in_this_method": false}, "notes_on_the_results": {"notes": ["In 10²¹ V/m², Vzz comes out as +14.0 (asymmetry 0.33) at U. That isn't given as a value, since the f shell may be partly filled, and this calculation can't be relied on for which of its orbitals are filled.", "At K1, K2, S1 and S2, a coarser mesh of k-points may change the gradient by up to a quarter, or by 0.04 × 10²¹ V/m² where it is small.", "The remaining notes are on the crystal's structure and ground state.", "The magnetic order is undecided, since the lowest states are too close to rank with confidence.", "The Ti ions lie on a symmetry axis and, by a rough count from the net moment, may have their d level partly filled, and no run started from a Jahn–Teller distortion that alternates from ion to ion. So r²SCAN+rVV10 could have missed a gap that needs such a distortion, or an order of the orbitals or charges.", "Spin–orbit coupling takes the ground state's density of states at the Fermi level from 0.20 to 0.02 per eV per atom."]}, "run_times": {"this_property": ["r²SCAN+rVV10 single point with electric field gradients, 2 runs (32 atoms, spin-polarised): 4.5 min (196 k-points) and 6.4 min (75 k-points) on 16 vCPUs (Intel Xeon)."]}}